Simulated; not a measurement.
{"subject": "A step of wet etching: the Ge–Si bond of GeH₂(OH)–SiH₃, attacked in water by F⁻, with 3 further water molecules", "context": "The cluster is a free molecule that stands for one site of SiGe, with no lattice to hold it. The etchant is met in ammonium fluoride and buffered HF. Clusters and etchants are crossed systematically, so this needn't be a workable etch, and one step's rate isn't a film's etch rate.", "cluster_smiles": "[OH][GeH2:1][SiH3:2]", "etchant_smiles": "[F-:3]", "numbered_atoms": "1 is the centre, 2 leaves it, and 3 or an atom like it attacks. Protons on N, O, S and halogens are free to move, so the names are of the starting forms.", "total_charge": -1, "method": {"search": "A learned potential (OrbMol-v2), with a correction for the solvent that we fitted to DFT, searched at random for the complexes, intermediates and saddles, with protons passing directly or by way of the other molecules. It kept only paths on which the named etchant breaks the named bond, though a water may bind the centre too, and which leave the cluster's other bonds whole. So an attack by another of the molecules, on another bond or on a capping group may be faster. Most of that search ran on a quicker network that we taught to copy the potential, which then refined the lowest. All structures are closed shells, so no path by way of radicals, or of the solid's own electrons and holes, was searched.", "structures_and_vibrations": "B3LYP-D4 in PySCF, in a C-PCM continuum of water with SMD's radii (but at least 2 Å for metals), then converged the lowest candidates, followed each saddle downhill to both its ends by relaxations in short steps, and gave the vibrations, by differences of its forces. Its basis is def2-SVP on H to F, and def2-TZVP on heavier atoms without the main groups' f functions, with diffuse functions on N, chalcogens and halogens. Every structure, vibration and energy here is from DFT or beyond. ", "energies": "Final energies are single points by PySCF, in the def2-TZVPD basis with density fitting, in SMD's continuum of water at 25 °C, with SMD18's radii for Br and I and at least 2 Å for each metal. Elements past Kr have def2's scalar-relativistic core potentials, and there is no other relativity, no spin–orbit coupling and no counterpoise correction. The second continuum is C-PCM, with 1.2 times the van der Waals radii (1.32 Å for H, and at least 2.4 Å for metals) and no surface tensions. The values in a vacuum are on the same structures. There most ions with two or more negative charges don't bind their last electrons, which only the basis holds in. CCSD(T) is a composite estimate of its basis limit in a vacuum, with ωB97M-V's solvation energy added: Hartree–Fock in quadruple zeta, MP2's correlation extrapolated from triple and quadruple zeta (both by PySCF), and Psi4's DLPNO-CCSD(T) less its local MP2 in triple zeta, with its normal cut-offs, but for a tight one on pairs and looser ones on triples. The bases are jun-cc-pV(n+d)Z for H, B to F and Al to Cl, cc-pwCVnZ for the d block, and aug-cc-pwCVnZ less its highest diffuse shell for the heavier p block, with core potentials from Cu on. The d block's outer cores and the heavier p block's d shells are correlated, and other cores are frozen. On 14 small reactions of ours, the local approximation was 0.014 eV (0.6% of their mean size) from canonical CCSD(T) on average, and at most 0.04 eV (3%), and bound every complex a little too weakly.", "charges_and_bond_orders": "Charges, Wiberg's bond orders (both in intrinsic atomic orbitals) and frontier levels are ωB97M-V's in SMD. Atoms are numbered by their lines in that point's own structure, and angles are in degrees.", "free_energies": "A free energy adds to each method's energy the zero-point and thermal terms of a rigid rotor and harmonic oscillator, with Grimme's free-rotor entropy for soft modes, at 1 mol/L. Each state is the lowest arrangement that was found for it, with no symmetry number or entropy of conformers, so values are for one bond. Changes of conformer and of hydrogen bonds, the moves of protons away from an intermediate's centre or within the reactants' and products' complexes, and a metal's uptake of water are all taken to be fast.", "barriers_and_rates": "The barrier is the largest rise in free energy along the path, from the separate reactants, their complex, or any intermediate that is reached before that rise's top. B3LYP-D4, with estimated thermal terms, judges which minima off the path are so reached. But where such a minimum seemed deep enough to raise the barrier, and its way in lay within about 30 kJ/mol of that top, ωB97M-V at 25 °C settles it for all methods. Every method's barrier is along the path that is lowest by ωB97M-V, which needn't be its own lowest. Rates are Eyring's, with no tunnelling or recrossing. The continuum is that of pure water at 25 °C at every temperature, which is a rough stand-in for a hot or concentrated bath, and its own entropy is counted in the energy. Bringing molecules together costs a gas's entropy here, so a barrier from the separate reactants probably grows too fast with temperature, by roughly 15 kJ/mol in 100 K, and these rates give no reliable activation energy."}, "known_errors": "These calculations missed their check against measurements, in every method. On 31 measured rates of molecules in water, ωB97M-V's barriers are 13 kJ/mol (17%) off on average, which is over a hundredfold in rate. It orders 49 of 53 clearly different pairs of molecules' rates rightly, but its differences are about as far off as the measured ones are large. Against 19 etch rates of Si, Ge and their compounds, each taken as one site's barrier, it's 27 kJ/mol (30%) off, and orders only 16 of 21 clear pairs rightly, so it doesn't predict selectivities. Its 22 activation energies are 30 kJ/mol (51%) too low on average. No molecule tested an oxidation, fluoride's attack on Si, or any bond of Si or Ge but Si–O, and nothing tested HfO₂, ZrO₂, a low-k film or any III–V compound but AlN. For bonds of Ge, ωB97M-V rightly makes SiGe slower than Si in TMAH, but with a barrier 40 kJ/mol (46%) too high. That of Ge in H₂O₂ is 57 (83%) too high, which wrongly makes it slower than Si there, though it really etches far faster. In our own tests, three new searches in place of the one, with an earlier and less thorough way of following them up, moved 102 barriers by 4 kJ/mol (6%) on average, 13 of them by over 10, and by at most 26. Converging and vibrating the structures again in a triple-zeta basis on every atom moved 21 smaller cases' barriers by 1.2 kJ/mol (1.4%) on average, and by at most 4. The forces leave out the grid's response. Adding it, on a finer grid, moved 34 structures' free energies by 0.3 kJ/mol on average (0.4% of a typical barrier), and by at most 3.", "separate_reactants": {"about": "The zero of every level is the cluster alone at 1 mol/L, and the etchant together with its waters at 1 mol/L, each in the continuum.", "cluster": {"centre": "Ge2", "centre's_charge": 0.67, "centre's_neighbours": [{"atoms": "Ge2–Si3", "group": "SiH₃, which leaves", "length_ang": 2.39, "bond_order": 0.98, "charge": 0.43}, {"atoms": "Ge2–O1", "group": "OH", "length_ang": 1.836, "bond_order": 0.74, "charge": -0.9, "hydrogen_bonds_accepted": 0, "angle_from_the_leaving_atom": 104}, {"atoms": "Ge2–H5", "group": "H", "length_ang": 1.544, "bond_order": 0.93, "charge": -0.11, "angle_from_the_leaving_atom": 114}, {"atoms": "Ge2–H6", "group": "H", "length_ang": 1.544, "bond_order": 0.93, "charge": -0.11, "angle_from_the_leaving_atom": 114}], "highest_filled_eV": -10.157, "lowest_empty_eV": 1.017}, "etchant_with_its_waters": {"molecules": "F⁻ + 3 H₂O", "highest_filled_eV": -11.043, "imaginary_modes_counted_as_real_per_cm": ["44i"]}}, "mechanism": "associative: the centre takes a new group, and the bond breaks afterwards", "lowest_path_found": [{"point": "the reactants' complex", "molecules": "GeSiH₆O + F⁻ + 3 H₂O", "free_energy_at_25_C_kJ_per_mol": {"ωB97M-V": 28.9, "PBE0-D3(BJ)": 25.8, "r²SCAN-D4": 22.1, "LC-ωPBE-D3(BJ)": 31.3, "CCSD(T)": 31.5, "ωB97M-V in C-PCM": 30.1}, "energy_without_thermal_terms_by_ωB97M-V_kJ_per_mol": -40.9, "centre": "Ge2", "centre's_charge": 0.65, "centre's_neighbours": [{"atoms": "Ge2–Si3", "group": "SiH₃, which leaves", "length_ang": 2.399, "bond_order": 0.97, "charge": 0.4}, {"atoms": "Ge2–O1", "group": "OH", "length_ang": 1.826, "bond_order": 0.75, "charge": -0.89, "hydrogen_bonds_accepted": 1, "angle_from_the_leaving_atom": 110}, {"atoms": "Ge2–H9", "group": "H", "length_ang": 1.546, "bond_order": 0.93, "charge": -0.11, "angle_from_the_leaving_atom": 113}, {"atoms": "Ge2–H10", "group": "H", "length_ang": 1.54, "bond_order": 0.95, "charge": -0.09, "angle_from_the_leaving_atom": 113}]}, {"point": "held point 1", "what": "No lower saddle was found for this part, in which Ge2–F4 forms. In its place this is the structure relaxed with Ge2–F4 held apart, from which DFT falls to the bonded side when it's let go.", "force_left_on_that_bond_eV_per_ang": 0.13, "free_energy_at_25_C_kJ_per_mol": {"ωB97M-V": 64.7, "PBE0-D3(BJ)": 65.9, "r²SCAN-D4": 63.1, "LC-ωPBE-D3(BJ)": 67.8, "CCSD(T)": 70.0, "ωB97M-V in C-PCM": 58.9}, "energy_without_thermal_terms_by_ωB97M-V_kJ_per_mol": 0.1, "centre": "Ge2", "centre's_charge": 0.65, "centre's_neighbours": [{"atoms": "Ge2–Si3", "group": "SiH₃, which leaves", "length_ang": 2.393, "bond_order": 0.97, "charge": 0.43}, {"atoms": "Ge2–O1", "group": "OH", "length_ang": 1.853, "bond_order": 0.69, "charge": -0.85, "hydrogen_bonds_accepted": 1, "angle_from_the_leaving_atom": 108}, {"atoms": "Ge2–F4", "group": "F", "length_ang": 3.366, "bond_order": 0, "charge": -0.81, "hydrogen_bonds_accepted": 1, "angle_from_the_leaving_atom": 62}, {"atoms": "Ge2–H9", "group": "H", "length_ang": 1.534, "bond_order": 0.95, "charge": -0.09, "angle_from_the_leaving_atom": 117}, {"atoms": "Ge2–H10", "group": "H", "length_ang": 1.545, "bond_order": 0.94, "charge": -0.1, "angle_from_the_leaving_atom": 113}]}, {"point": "intermediate 1", "what": "an adduct", "molecules": "GeSiH₆OF⁻ + 3 H₂O", "free_energy_at_25_C_kJ_per_mol": {"ωB97M-V": 43.8, "PBE0-D3(BJ)": 48.1, "r²SCAN-D4": 40.6, "LC-ωPBE-D3(BJ)": 51.1, "CCSD(T)": 55.0, "ωB97M-V in C-PCM": 35.8}, "energy_without_thermal_terms_by_ωB97M-V_kJ_per_mol": -25.7, "centre": "Ge2", "centre's_charge": 0.67, "centre's_neighbours": [{"atoms": "Ge2–Si3", "group": "SiH₃, which leaves", "length_ang": 2.384, "bond_order": 0.97, "charge": 0.4}, {"atoms": "Ge2–O1", "group": "OH", "length_ang": 1.947, "bond_order": 0.54, "charge": -0.9, "hydrogen_bonds_accepted": 1, "angle_from_the_leaving_atom": 100}, {"atoms": "Ge2–F4", "group": "F", "length_ang": 2.203, "bond_order": 0.24, "charge": -0.71, "hydrogen_bonds_accepted": 1, "angle_from_the_leaving_atom": 80}, {"atoms": "Ge2–H9", "group": "H", "length_ang": 1.534, "bond_order": 0.94, "charge": -0.11, "angle_from_the_leaving_atom": 122}, {"atoms": "Ge2–H10", "group": "H", "length_ang": 1.54, "bond_order": 0.93, "charge": -0.11, "angle_from_the_leaving_atom": 118}]}, {"point": "held point 2", "what": "No lower saddle was found for this part, in which Ge2–Si3 breaks. In its place this is the structure relaxed with Ge2–Si3 held apart, from which DFT falls to the bonded side when it's let go.", "force_left_on_that_bond_eV_per_ang": 0.07, "free_energy_at_25_C_kJ_per_mol": {"ωB97M-V": 134.8, "PBE0-D3(BJ)": 136.5, "r²SCAN-D4": 133.5, "LC-ωPBE-D3(BJ)": 155.1, "CCSD(T)": 144.9, "ωB97M-V in C-PCM": 126.5}, "energy_without_thermal_terms_by_ωB97M-V_kJ_per_mol": 78.6, "centre": "Ge2", "centre's_charge": 1.24, "centre's_neighbours": [{"atoms": "Ge2–Si3", "group": "SiH₃, which leaves", "length_ang": 3.908, "bond_order": 0.04, "charge": -0.29}, {"atoms": "Ge2–O1", "group": "OH", "length_ang": 1.794, "bond_order": 0.76, "charge": -0.86, "hydrogen_bonds_accepted": 1, "angle_from_the_leaving_atom": 94}, {"atoms": "Ge2–F4", "group": "F", "length_ang": 1.796, "bond_order": 0.6, "charge": -0.6, "hydrogen_bonds_accepted": 0, "angle_from_the_leaving_atom": 167}, {"atoms": "Ge2–H9", "group": "H", "length_ang": 1.527, "bond_order": 0.91, "charge": -0.1, "angle_from_the_leaving_atom": 71}, {"atoms": "Ge2–H10", "group": "H", "length_ang": 1.528, "bond_order": 0.9, "charge": -0.1, "angle_from_the_leaving_atom": 69}], "other_imaginary_modes_counted_as_real_per_cm": ["31i", "14i"]}, {"point": "intermediate 2", "what": "an intermediate with the bond broken and a new group on the centre", "molecules": "GeH₃OF + SiH₃⁻ + 3 H₂O", "free_energy_at_25_C_kJ_per_mol": {"ωB97M-V": 128.0, "PBE0-D3(BJ)": 128.7, "r²SCAN-D4": 124.3, "LC-ωPBE-D3(BJ)": 148.6, "CCSD(T)": 136.1, "ωB97M-V in C-PCM": 124.7}, "energy_without_thermal_terms_by_ωB97M-V_kJ_per_mol": 69.4, "centre": "Ge2", "centre's_charge": 1.23, "centre's_neighbours": [{"atoms": "Ge2–Si3", "group": "SiH₃, which leaves", "length_ang": 4.284, "bond_order": 0, "charge": -0.26}, {"atoms": "Ge2–O1", "group": "OH", "length_ang": 1.781, "bond_order": 0.82, "charge": -0.86, "hydrogen_bonds_accepted": 1, "angle_from_the_leaving_atom": 44}, {"atoms": "Ge2–F4", "group": "F", "length_ang": 1.811, "bond_order": 0.56, "charge": -0.59, "hydrogen_bonds_accepted": 1, "angle_from_the_leaving_atom": 93}, {"atoms": "Ge2–H9", "group": "H", "length_ang": 1.527, "bond_order": 0.91, "charge": -0.1, "angle_from_the_leaving_atom": 75}, {"atoms": "Ge2–H10", "group": "H", "length_ang": 1.524, "bond_order": 0.93, "charge": -0.09, "angle_from_the_leaving_atom": 152}]}, {"point": "held point 3", "what": "No lower saddle was found for this part, in which Ge2–O7 forms. In its place this is the structure relaxed with Ge2–O7 held apart, from which DFT falls to the bonded side when it's let go.", "force_left_on_that_bond_eV_per_ang": 0.0, "free_energy_at_25_C_kJ_per_mol": {"ωB97M-V": 130.0, "PBE0-D3(BJ)": 130.3, "r²SCAN-D4": 126.2, "LC-ωPBE-D3(BJ)": 147.9, "CCSD(T)": 140.3, "ωB97M-V in C-PCM": 124.6}, "energy_without_thermal_terms_by_ωB97M-V_kJ_per_mol": 74.0, "note": "By ωB97M-V, with the thermal terms, it lies under a neighbouring minimum, and so is no barrier from that side.", "centre": "Ge2", "centre's_charge": 1.23, "centre's_neighbours": [{"atoms": "Ge2–Si3", "group": "SiH₃, which leaves", "length_ang": 4.367, "bond_order": 0, "charge": -0.27}, {"atoms": "Ge2–O1", "group": "OH", "length_ang": 1.787, "bond_order": 0.79, "charge": -0.85, "hydrogen_bonds_accepted": 1, "angle_from_the_leaving_atom": 43}, {"atoms": "Ge2–F4", "group": "F", "length_ang": 1.8, "bond_order": 0.59, "charge": -0.61, "hydrogen_bonds_accepted": 0, "angle_from_the_leaving_atom": 117}, {"atoms": "Ge2–O7", "group": "OH₂", "length_ang": 3.46, "bond_order": 0, "charge": -0.84, "hydrogen_bonds_accepted": 0, "angle_from_the_leaving_atom": 53}, {"atoms": "Ge2–H9", "group": "H", "length_ang": 1.526, "bond_order": 0.92, "charge": -0.1, "angle_from_the_leaving_atom": 133}, {"atoms": "Ge2–H10", "group": "H", "length_ang": 1.526, "bond_order": 0.91, "charge": -0.1, "angle_from_the_leaving_atom": 70}]}, {"point": "intermediate 3", "what": "an intermediate with the bond broken and a new group on the centre", "molecules": "GeH₅O₂F + SiH₃⁻ + 2 H₂O", "free_energy_at_25_C_kJ_per_mol": {"ωB97M-V": 130.3, "PBE0-D3(BJ)": 132.5, "r²SCAN-D4": 126.2, "LC-ωPBE-D3(BJ)": 150.9, "CCSD(T)": 146.1, "ωB97M-V in C-PCM": 118.5}, "energy_without_thermal_terms_by_ωB97M-V_kJ_per_mol": 65.6, "centre": "Ge2", "centre's_charge": 1.2, "centre's_neighbours": [{"atoms": "Ge2–Si3", "group": "SiH₃, which leaves", "length_ang": 4.453, "bond_order": 0, "charge": -0.29}, {"atoms": "Ge2–O1", "group": "OH", "length_ang": 1.812, "bond_order": 0.73, "charge": -0.85, "hydrogen_bonds_accepted": 1, "angle_from_the_leaving_atom": 46}, {"atoms": "Ge2–F4", "group": "F", "length_ang": 1.848, "bond_order": 0.51, "charge": -0.65, "hydrogen_bonds_accepted": 0, "angle_from_the_leaving_atom": 129}, {"atoms": "Ge2–O7", "group": "OH₂", "length_ang": 2.356, "bond_order": 0.23, "charge": -0.75, "hydrogen_bonds_accepted": 0, "angle_from_the_leaving_atom": 50}, {"atoms": "Ge2–H9", "group": "H", "length_ang": 1.524, "bond_order": 0.91, "charge": -0.11, "angle_from_the_leaving_atom": 125}, {"atoms": "Ge2–H10", "group": "H", "length_ang": 1.524, "bond_order": 0.91, "charge": -0.11, "angle_from_the_leaving_atom": 80}]}, {"point": "saddle 1", "what": "Between the two ends of its descents, H17 moves from O6 to Si3.", "unstable_mode_per_cm": "1050i", "that_mode_mostly_changes": ["O6–H17", "Si3–H17"], "free_energy_at_25_C_kJ_per_mol": {"ωB97M-V": 136.4, "PBE0-D3(BJ)": 136.5, "r²SCAN-D4": 122.8, "LC-ωPBE-D3(BJ)": 152.3, "CCSD(T)": 157.5, "ωB97M-V in C-PCM": 122.6}, "energy_without_thermal_terms_by_ωB97M-V_kJ_per_mol": 79.4, "centre": "Ge2", "centre's_charge": 1.2, "centre's_neighbours": [{"atoms": "Ge2–Si3", "group": "SiH₃, which leaves", "length_ang": 4.361, "bond_order": 0, "charge": -0.06}, {"atoms": "Ge2–O1", "group": "OH", "length_ang": 1.834, "bond_order": 0.68, "charge": -0.85, "hydrogen_bonds_accepted": 1, "angle_from_the_leaving_atom": 67}, {"atoms": "Ge2–F4", "group": "F", "length_ang": 1.932, "bond_order": 0.42, "charge": -0.7, "hydrogen_bonds_accepted": 0, "angle_from_the_leaving_atom": 138}, {"atoms": "Ge2–O6", "group": "OH₂", "length_ang": 2.021, "bond_order": 0.44, "charge": -0.78, "hydrogen_bonds_accepted": 0, "angle_from_the_leaving_atom": 40}, {"atoms": "Ge2–H9", "group": "H", "length_ang": 1.532, "bond_order": 0.89, "charge": -0.14, "angle_from_the_leaving_atom": 130}, {"atoms": "Ge2–H10", "group": "H", "length_ang": 1.53, "bond_order": 0.89, "charge": -0.14, "angle_from_the_leaving_atom": 73}], "other_changing_bonds": [{"atoms": "Si3–H17", "length_ang": 1.892, "bond_order": 0.5}, {"atoms": "O6–H17", "length_ang": 1.195, "bond_order": 0.44}]}, {"point": "the products' complex", "molecules": "GeH₄O₂F⁻ + SiH₄ + 2 H₂O", "free_energy_at_25_C_kJ_per_mol": {"ωB97M-V": 17.5, "PBE0-D3(BJ)": 35.6, "r²SCAN-D4": 18.8, "LC-ωPBE-D3(BJ)": 31.6, "CCSD(T)": 33.9, "ωB97M-V in C-PCM": 9.8}, "energy_without_thermal_terms_by_ωB97M-V_kJ_per_mol": -40.0, "centre": "Ge2", "centre's_charge": 1.19, "centre's_neighbours": [{"atoms": "Ge2–Si3", "group": "SiH₄, which leaves", "length_ang": 5.067, "bond_order": 0, "charge": 0.57}, {"atoms": "Ge2–O1", "group": "OH", "length_ang": 1.933, "bond_order": 0.55, "charge": -0.89, "hydrogen_bonds_accepted": 1}, {"atoms": "Ge2–F4", "group": "F", "length_ang": 1.983, "bond_order": 0.38, "charge": -0.73, "hydrogen_bonds_accepted": 0}, {"atoms": "Ge2–O7", "group": "OH", "length_ang": 1.843, "bond_order": 0.67, "charge": -0.87, "hydrogen_bonds_accepted": 1}, {"atoms": "Ge2–H9", "group": "H", "length_ang": 1.535, "bond_order": 0.89, "charge": -0.15}, {"atoms": "Ge2–H10", "group": "H", "length_ang": 1.538, "bond_order": 0.89, "charge": -0.15}], "imaginary_modes_counted_as_real_per_cm": ["11i"]}], "barrier": {"at_25_C_kJ_per_mol": {"ωB97M-V": 136.4, "PBE0-D3(BJ)": 136.5, "r²SCAN-D4": 133.5, "LC-ωPBE-D3(BJ)": 155.1, "CCSD(T)": 157.5, "ωB97M-V in C-PCM": 126.5}, "range_over_the_methods_kJ_per_mol": 31.0, "that_range_as_percent_of_ωB97M-V's_barrier": 23, "by_ωB97M-V_it_runs": "from the separate reactants to saddle 1", "its_parts_by_ωB97M-V_kJ_per_mol": {"energy_in_a_vacuum": -13.8, "the_continuum": 93.2, "zero_point_energy": -1.2, "thermal_enthalpy": -3.9, "minus_T_times_entropy": 62.1}, "the_same_rise_by_the_structures'_B3LYP-D4_kJ_per_mol": 152.4}, "rates": [{"celsius": 25, "barrier_by_ωB97M-V_kJ_per_mol": 136.4, "log10_of_the_rate_per_second_with_1_mol_per_L_of_etchant": {"ωB97M-V": -11.1, "PBE0-D3(BJ)": -11.1, "r²SCAN-D4": -10.6, "LC-ωPBE-D3(BJ)": -14.4, "CCSD(T)": -14.8, "ωB97M-V in C-PCM": -9.4}, "log10_of_the_dilute_rate_constant_from_the_separate_reactants_by_ωB97M-V_L_per_mol_s": -11.1}, {"celsius": 80, "barrier_by_ωB97M-V_kJ_per_mol": 147.4, "log10_of_the_rate_per_second_with_1_mol_per_L_of_etchant": {"ωB97M-V": -8.9, "PBE0-D3(BJ)": -9.0, "r²SCAN-D4": -8.3, "LC-ωPBE-D3(BJ)": -11.5, "CCSD(T)": -12.1, "ωB97M-V in C-PCM": -7.3}}], "another_path": {"mechanism": "direct: no adduct of the new group was found to lie on the path", "points": ["the reactants' complex", {"point": "saddle 2", "what": "Between the two ends of its descents, Ge2–F4 forms and Ge2–Si3 breaks.", "unstable_mode_per_cm": "86i", "that_mode_mostly_changes": ["Ge2–Si3"], "free_energy_at_25_C_kJ_per_mol": {"ωB97M-V": 136.1, "PBE0-D3(BJ)": 139.8, "r²SCAN-D4": 135.2, "LC-ωPBE-D3(BJ)": 157.1, "CCSD(T)": 148.0, "ωB97M-V in C-PCM": 130.4}, "energy_without_thermal_terms_by_ωB97M-V_kJ_per_mol": 75.7, "centre": "Ge2", "centre's_charge": 1.2, "centre's_neighbours": [{"atoms": "Ge2–Si3", "group": "SiH₃, which leaves", "length_ang": 3.688, "bond_order": 0.06, "charge": -0.31}, {"atoms": "Ge2–O1", "group": "OH", "length_ang": 1.78, "bond_order": 0.83, "charge": -0.89, "hydrogen_bonds_accepted": 0, "angle_from_the_leaving_atom": 82}, {"atoms": "Ge2–F4", "group": "F", "length_ang": 1.83, "bond_order": 0.54, "charge": -0.6, "hydrogen_bonds_accepted": 1, "angle_from_the_leaving_atom": 174}, {"atoms": "Ge2–H9", "group": "H", "length_ang": 1.522, "bond_order": 0.93, "charge": -0.08, "angle_from_the_leaving_atom": 79}, {"atoms": "Ge2–H10", "group": "H", "length_ang": 1.522, "bond_order": 0.91, "charge": -0.1, "angle_from_the_leaving_atom": 73}]}, "intermediate 2", "held point 3", "intermediate 3", "saddle 1", "the products' complex"], "barrier_at_25_C_kJ_per_mol": {"ωB97M-V": 136.4, "PBE0-D3(BJ)": 139.8, "r²SCAN-D4": 135.2, "LC-ωPBE-D3(BJ)": 157.1, "CCSD(T)": 157.5, "ωB97M-V in C-PCM": 130.4}}, "net_reaction": {"about": "That bond's reaction with the neutral reagent, between separate molecules in the continuum with no explicit water, each at 1 mol/L but for water, which is pure. Against eight measured equilibria, ωB97M-V's net reactions are 28 kJ/mol (109%) too favourable for the four in which HF replaces a borate's OH, and 6 (47%) off on average for the rest. Against the NBS tables (Wagman et al., J. Phys. Chem. Ref. Data 11, Suppl. 2, 1982), ωB97M-V in SMD hydrates a lone HF 14 kJ/mol (43%) too weakly, and a water 4 kJ/mol (16%) too strongly, which by itself makes the side with HF too high.", "smiles": "F + [OH][GeH2][SiH3] >> [OH][GeH2][F] + [SiH4]", "free_energy_at_25_C_kJ_per_mol": {"ωB97M-V": -67.6, "PBE0-D3(BJ)": -51.2, "r²SCAN-D4": -65.3, "LC-ωPBE-D3(BJ)": -59.5, "CCSD(T)": -58.4, "ωB97M-V in C-PCM": -63.5}, "energy_without_thermal_terms_by_ωB97M-V_kJ_per_mol": -61.8}, "other_saddles_or_held_points": {"about": "These are the structures' own B3LYP-D4 energies, with no thermal terms, above the reactants' complex. None is on the paths above.", "list": [{"between": ["the reactants' complex", "an adduct"], "is_a_saddle": true, "energy_kJ_per_mol": 93.6, "changing_bonds_ang": ["Ge–O 2.52", "F–H 1.02", "O–H 1.28", "O–H 1.16", "O–H 1.54", "O–H 1.39", "O–H 1.03"]}, {"between": ["intermediate 3", "intermediate 1"], "is_a_saddle": true, "energy_kJ_per_mol": 142.1, "changing_bonds_ang": ["Ge–Si 3.84"]}]}, "starts_in_the_search": 8247, "series": ["Ge–SiH₃, with H or OH on the centre, in which what changes is the number of OH groups on the centre", "MH₂(OH)–M′H₃, in which what changes is the elements M and M′", "GeH₂(OH)–SiH₃ with each etchant"], "structures_ang": {"the separate cluster": ["O 0.934 -1.454 -1.025", "Ge 0.444 0.295 -0.756", "Si -0.856 0.219 1.249", "H 1.469 -1.551 -1.828", "H -0.347 0.748 -2.002", "H 1.740 1.126 -0.638", "H -2.026 -0.675 1.054", "H -1.332 1.587 1.578", "H -0.026 -0.295 2.367"], "the reactants' complex": ["O 0.003 -1.618 0.935", "Ge 1.617 -1.172 0.208", "Si 1.746 1.209 -0.066", "F -1.896 -0.917 -0.680", "O -2.361 1.355 0.455", "O -0.869 0.406 2.661", "O -0.546 -0.598 -2.882", "H -0.740 -1.388 0.304", "H 1.748 -1.930 -1.133", "H 2.635 -1.724 1.224", "H 1.964 1.869 1.246", "H 0.490 1.726 -0.665", "H 2.883 1.543 -0.964", "H -2.196 0.492 -0.027", "H -1.816 2.006 -0.010", "H -0.501 -0.364 2.169", "H -1.415 0.850 1.975", "H -1.057 -0.725 -2.035", "H 0.310 -1.020 -2.713"], "held point 1": ["O -1.194 2.170 0.634", "Ge -0.758 0.551 1.422", "Si 1.623 0.306 1.386", "F 0.514 -2.558 1.644", "O -0.938 1.855 -2.057", "O 0.485 -0.545 -2.454", "O -0.166 -2.627 -0.737", "H -0.688 2.909 1.007", "H -1.573 -0.408 0.546", "H -1.344 0.602 2.851", "H 2.120 -0.267 2.659", "H 2.179 1.685 1.269", "H 2.106 -0.473 0.226", "H -1.840 1.795 -2.406", "H -1.051 2.027 -1.088", "H 0.231 -1.233 -1.795", "H -0.057 0.248 -2.252", "H 0.222 -3.434 -1.105", "H 0.130 -2.605 0.252"], "intermediate 1": ["O -1.308 1.977 0.811", "Ge -0.756 0.186 1.340", "Si 1.607 0.365 1.079", "F -0.179 -1.901 1.748", "O -0.538 1.948 -1.751", "O 0.032 -0.710 -2.539", "O 0.022 -2.819 -0.655", "H -0.852 2.659 1.327", "H -1.649 -0.454 0.270", "H -1.327 0.190 2.770", "H 2.283 0.006 2.354", "H 2.021 1.752 0.724", "H 2.105 -0.544 0.017", "H -1.281 2.242 -2.297", "H -0.857 2.037 -0.808", "H 0.003 -1.361 -1.802", "H -0.185 0.166 -2.153", "H 0.892 -3.238 -0.728", "H -0.033 -2.500 0.293"], "held point 2": ["O -1.359 -0.675 0.685", "Ge -1.967 -0.271 -0.954", "Si 0.971 2.189 -1.723", "F -3.413 -1.336 -0.978", "O 0.164 -2.937 0.960", "O 0.588 1.070 1.379", "O 2.231 -1.185 1.799", "H -0.707 -0.001 1.018", "H -2.509 1.154 -1.037", "H -1.071 -0.827 -2.059", "H 1.216 3.680 -1.939", "H -0.087 2.016 -2.811", "H 2.159 1.682 -2.538", "H -0.208 -3.460 1.687", "H -0.458 -2.176 0.852", "H 0.426 1.825 1.967", "H 0.715 1.465 0.452", "H 1.734 -0.345 1.704", "H 1.575 -1.868 1.539"], "intermediate 2": ["O -0.302 0.263 -1.674", "Ge -1.566 1.512 -1.565", "Si -0.902 -2.347 0.174", "F -1.196 2.388 -0.024", "O -0.154 1.341 2.395", "O 1.882 -0.395 1.575", "O 2.242 0.840 -0.864", "H -0.530 -0.577 -1.124", "H -2.957 0.927 -1.329", "H -1.328 2.552 -2.653", "H -2.043 -2.357 1.186", "H -1.065 -3.780 -0.321", "H 0.223 -2.635 1.175", "H -0.513 1.677 1.554", "H 0.573 0.733 2.127", "H 2.082 0.008 0.695", "H 1.362 -1.193 1.365", "H 1.339 0.655 -1.227", "H 2.852 0.388 -1.466"], "held point 3": ["O -0.473 1.258 0.214", "Ge -2.000 0.511 0.764", "Si 2.218 0.364 1.885", "F -2.953 1.935 1.318", "O -0.622 -1.592 -2.328", "O -0.021 1.083 -2.455", "O 0.197 -2.121 0.297", "H 0.337 0.933 0.743", "H -2.785 -0.012 -0.434", "H -1.816 -0.345 2.014", "H 2.297 1.142 3.193", "H 3.529 0.852 1.278", "H 2.731 -0.969 2.417", "H -1.589 -1.639 -2.363", "H -0.412 -0.632 -2.450", "H -0.133 1.211 -1.478", "H 0.920 1.239 -2.624", "H 0.657 -1.322 0.628", "H -0.082 -1.895 -0.620"], "intermediate 3": ["O -0.755 1.155 0.637", "Ge -1.928 -0.177 1.005", "Si 2.476 0.300 1.467", "F -3.289 0.983 1.469", "O -0.512 1.397 -2.082", "O -0.157 -1.306 -2.351", "O -0.173 -1.614 0.368", "H 0.173 0.881 0.871", "H -2.610 -0.792 -0.211", "H -1.739 -0.864 2.352", "H 2.909 1.759 1.571", "H 3.671 -0.194 0.658", "H 2.967 -0.146 2.840", "H -1.353 1.721 -2.438", "H -0.635 1.386 -1.099", "H -0.274 -0.322 -2.351", "H -0.115 -1.569 -0.622", "H 0.641 -1.138 0.685", "H 0.704 -1.459 -2.769"], "saddle 1": ["O 0.796 -1.545 -0.538", "Ge 0.088 -2.015 1.087", "Si 1.112 2.215 0.813", "F 0.982 -3.718 0.912", "O -2.460 0.261 -1.017", "O -0.782 -0.193 1.172", "O -0.018 0.357 -2.274", "H 1.301 -2.295 -0.891", "H -1.288 -2.690 1.082", "H 0.907 -1.661 2.329", "H 0.792 3.586 1.374", "H 1.297 2.575 -0.653", "H 2.563 2.086 1.230", "H -2.870 1.139 -0.977", "H -1.648 0.381 -1.571", "H -1.449 -0.049 0.457", "H -0.046 0.744 1.081", "H 0.315 -0.348 -1.659", "H 0.407 1.170 -1.954"], "the products' complex": ["O -0.751 -0.446 1.457", "Ge -2.348 -0.186 0.401", "Si 2.346 1.699 0.108", "F -3.908 0.050 -0.800", "O 0.519 -1.166 -1.993", "O 1.059 -2.184 0.577", "O -1.363 0.591 -0.949", "H -0.342 0.398 1.704", "H -2.584 -1.702 0.342", "H -3.016 0.787 1.387", "H 1.825 1.928 -1.261", "H 1.254 1.882 1.095", "H 3.428 2.674 0.393", "H 0.802 -1.601 -1.159", "H -0.154 -0.517 -1.682", "H 0.405 -1.518 0.944", "H 1.927 -1.866 0.868", "H -1.985 0.854 -1.647", "H 2.886 0.323 0.216"], "saddle 2": ["O -0.876 -1.516 -0.582", "Ge 0.435 -1.451 0.621", "Si 2.262 0.099 -2.183", "F -0.412 -2.072 2.119", "O -2.264 0.012 2.624", "O -2.266 0.775 -0.087", "O -0.020 2.201 -0.822", "H -1.456 -0.713 -0.497", "H 1.454 -2.534 0.298", "H 0.840 -0.054 1.070", "H 1.933 -0.644 -3.479", "H 3.083 -1.023 -1.547", "H 3.453 0.889 -2.727", "H -1.855 0.642 3.238", "H -1.650 -0.748 2.604", "H -1.483 1.347 -0.277", "H -2.262 0.626 0.885", "H 0.438 2.627 -0.081", "H 0.647 1.538 -1.178"]}, "run_times": ["search by a learned potential (OrbMol-v2) plus a model of solvation, 2 runs (10 to 19 atoms): 170 to 1,162 s each on 16 vCPUs (AMD EPYC, Intel Xeon).", "convergence of saddles, with the descents to their ends, by B3LYP-D4 in C-PCM water, in PySCF, 8 runs (19 atoms): 42 to 1,256 s each on 8 vCPUs (Intel Xeon).", "relaxation of the lowest candidates by B3LYP-D4 in C-PCM water, in PySCF, 5 runs (19 atoms): 104 to 496 s each on 8 vCPUs (AMD EPYC, Intel Xeon).", "vibrations by B3LYP-D4 in C-PCM water, in PySCF, 10 runs (19 atoms): 241 to 413 s each on 16 vCPUs (AMD EPYC, Intel Xeon).", "search by a learned potential (OrbMol-v2) plus a model of solvation, 4 runs (2 to 9 atoms): 11 to 30 s each on 4 vCPUs (AMD EPYC).", "relaxation of the lowest candidates by B3LYP-D4 in C-PCM water, in PySCF, 5 runs (2 to 10 atoms): 12 to 149 s each on 4 vCPUs (AMD EPYC, Intel Xeon).", "vibrations by B3LYP-D4 in C-PCM water, in PySCF, 5 runs (2 to 10 atoms): 7 to 107 s each on 4 vCPUs (AMD EPYC, Intel Xeon).", "def2-TZVPD single points in PySCF, in four functionals in SMD water, and in ωB97M-V also in C-PCM and a vacuum, 15 runs (2 to 19 atoms): 11 to 394 s each on 4 vCPUs (AMD EPYC, Intel Xeon)."]}